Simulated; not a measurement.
{"material": "amorphous SiO₂/largely crystalline HfO₂ with an oxide layer of 50% Dy and 50% Ti", "family": "dipole layers between amorphous silica and largely crystalline hafnia", "design": {"dopant": "Dy", "codopant": "Ti", "share": 50}, "added_cations_1e14_per_cm2": {"Dy": 3.63, "Ti": 3.63}, "method": "Learned potentials made this structure. NEP89 quenched the two films, and PET-MAD relaxed them, and then, with every mass set to 25 u, melted the middle of the stack at 5000 K, held it at 3200 K for 4.5 ps, cooled it to 1400 K in 9 ps and then to 100 K, and relaxed it. r²SCAN in our DFT code at 500 eV (PAW, Γ point, dipole correction) then relaxed it for up to 12 steps, towards 0.12 eV/Å. Atoms tagged 0 stayed where the potentials put them, and those tagged 2 moved as one body. The undoped stacks' and crystalline oxides' values were calculated beforehand in our DFT code, with the same PAW files. A threshold shift is the vacuum step of a blank, which is the same stack with a layer of HfO₂, less this stack's. The learned potential is poor for open 4f shells, so it melted Y in place of Dy, and only the DFT relaxation tells the two apart. There Dy is trivalent, with its 4f electrons held in the core, so their levels are left out of the gap.", "check_against_measurements": "This method missed its check: for six elements, differences between mean shifts were 0.32 V off, where 0.25 was allowed and predicting no change gives 0.44. That supports a large change's direction, and not its size. The other quantities are unchecked. Measured with Dy alone, in other stacks: about −0.25 V from a 1 nm cap, of which an unknown share reached the interface (Van Elshocht et al., Journal of Vacuum Science and Technology B 27, 209, 2009). Measured with Ti alone, in other stacks: about +0.25 V for 1 nm of its oxide (Maeng et al., Applied Physics Letters 96, 082905, 2010).", "limits": "There is no silicon channel, gate metal or fixed charge, and the layer was put at the interface by hand. The potentials have no explicit long-range electrostatics. PET-MAD's energies favour large dipoles more than r²SCAN's do, so it probably exaggerates differences between layers. The slab's free faces can set its gap. The melt's height is fixed by an assumed volume for each oxide, which the added thickness mostly repeats.", "note": "This is one small glass. Its step scatters from glass to glass by 0.6 to 1.2 V, depending on the layer, so only the mean of many is a prediction. A state's shares are as our DFT code divides it among the atoms, and another division would give other shares.", "caution": "Some of these results are doubtful; see the notes after them.", "zero_of_the_shifts": "The blank only adds HfO₂ to HfO₂, which should shift nothing, yet its vacuum step lies 0.26 ± 0.05 V from that of the stack with no layer, for an unknown cause. So the zero of these shifts is unsure by about that much, and those from the blank were mostly more negative than the measured ones. This layer's mean shift is negative from the blank and positive from the stack with no layer, so the calculation doesn't show which way it moves a threshold.", "threshold_shift_of_all_cells_V": {"mean": -0.219, "standard_error": 0.068, "cells": 127, "mean_from_the_stack_with_no_layer": 0.053}, "r2SCAN": {"vacuum_step_hafnia_less_silica_eV": -2.01, "slab_gap_eV": 3.359, "highest_filled_state_shares": {"O": 0.94, "Si": 0.03, "Hf": 0.01, "Dy": 0.02, "Ti": 0.01}, "lowest_empty_state_shares": {"O": 0.24, "Si": 0.0, "Hf": 0.05, "Dy": 0.01, "Ti": 0.7}, "threshold_shift_V": 0.466, "largest_force_left_eV_per_angstrom": 0.087, "dopants": {"Dy": {"effective_coordination_number": 5.82, "oxygen_bond_angstrom": 2.298, "share_of_its_oxygens_on_Si": 0.37, "share_of_its_oxygens_on_Hf": 0.68}, "Ti": {"effective_coordination_number": 4.45, "oxygen_bond_angstrom": 1.877, "share_of_its_oxygens_on_Si": 0.26, "share_of_its_oxygens_on_Hf": 0.68}}, "Si_O_Si_bridges": 41, "oxygens_on_one_Si": 14, "O_O_bonds": 0}, "structure_from_the_learned_potentials": {"cell_angstrom": [10.5, 10.5, 29.0], "elements": "O Si Si Si O O O Si O O O O O O O Si O O Si Si O O Si O O Si O O Si O Si O Si O Si O O O Si O O O O O Si Si O O O Si O O O O Si O O Si O O O O O Si O Si O Si Si Si O O O O O Hf O Hf O O Hf Hf Hf Hf Hf O O O Hf O O O O Hf O Hf O O O O O O O O O O O O O Hf O Hf Hf O Hf Hf O O O O Hf Hf O O O Hf O O Hf O Hf Hf Hf O O O Hf O O O O Hf O O Dy O O Ti O O O Ti Ti O O O O O O Dy Dy O O Dy Ti O", "tags": "1110101001101010110001001000111010000111111011110110101010000101001110101111211111112121212222212212122212221221222111112111222111222211221221211111111111111111111111", "positions_angstrom": [[8.297, 2.492, 16.689], [6.726, 9.826, 10.285], [3.981, 7.364, 13.304], [6.634, 8.382, 7.423], [8.645, 1.142, 12.032], [3.826, 2.789, 8.738], [7.325, 0.793, 9.95], [9.465, 2.589, 8.191], [0.504, 2.255, 7.727], [10.147, 9.083, 10.621], [4.957, 3.977, 10.819], [0.215, 10.23, 7.685], [5.334, 10.213, 10.998], [9.564, 5.928, 6.004], [3.049, 10.418, 11.977], [0.152, 10.073, 6.049], [1.575, 5.417, 12.803], [7.41, 3.39, 10.901], [8.408, 1.641, 5.754], [4.251, 2.934, 7.198], [5.741, 6.997, 7.425], [5.081, 0.881, 13.46], [5.97, 5.375, 7.346], [7.142, 5.053, 6.282], [8.981, 6.748, 10.608], [5.689, 0.572, 6.016], [8.088, 7.968, 6.88], [10.138, 7.206, 8.314], [0.603, 5.379, 14.119], [3.314, 7.001, 11.869], [6.392, 4.565, 10.391], [8.391, 1.663, 7.389], [3.55, 3.51, 10.209], [6.766, 9.087, 8.865], [2.854, 0.858, 6.062], [1.548, 0.157, 5.39], [4.211, 0.313, 5.346], [1.444, 0.721, 9.866], [10.22, 7.559, 9.953], [2.89, 2.414, 11.191], [4.889, 6.127, 13.835], [10.197, 4.08, 14.135], [2.6, 4.836, 10.338], [4.683, 4.481, 6.899], [2.82, 1.627, 15.508], [4.582, 10.214, 12.42], [6.579, 6.036, 11.034], [9.421, 2.306, 9.767], [3.076, 2.492, 6.137], [5.637, 1.386, 14.906], [1.08, 6.885, 10.518], [6.43, 4.784, 8.782], [0.785, 0.976, 12.266], [9.149, 4.119, 7.794], [7.701, 7.126, 11.527], [2.651, 0.53, 7.672], [4.803, 8.76, 13.12], [9.586, 7.378, 6.781], [9.504, 0.503, 5.356], [8.792, 3.213, 5.355], [6.974, 1.133, 5.165], [2.665, 0.094, 14.984], [6.045, 9.573, 6.51], [2.084, 1.033, 11.318], [5.433, 1.809, 7.053], [8.686, 4.574, 6.3], [1.506, 1.922, 16.435], [8.146, 1.956, 10.722], [2.12, 6.01, 11.368], [1.196, 0.878, 8.306], [10.318, 6.794, 14.295], [10.424, 8.464, 5.883], [8.362, 7.796, 20.195], [3.288, 5.297, 17.875], [10.297, 2.64, 18.299], [3.09, 8.989, 16.068], [10.183, 1.222, 22.019], [3.17, 4.047, 19.672], [4.938, 5.142, 19.826], [5.473, 5.373, 16.403], [4.837, 1.374, 18.441], [10.266, 4.043, 19.758], [10.167, 9.199, 19.639], [6.648, 9.234, 19.726], [6.683, 5.001, 23.408], [1.441, 2.599, 20.185], [4.934, 8.953, 23.772], [4.897, 10.374, 19.821], [4.934, 7.585, 22.302], [3.188, 2.544, 18.342], [3.178, 3.751, 21.822], [6.682, 6.469, 22.013], [10.186, 3.751, 21.825], [10.182, 5.0, 23.411], [3.18, 1.222, 22.017], [8.551, 1.359, 18.402], [4.93, 3.704, 23.773], [1.435, 8.95, 23.774], [8.336, 2.6, 20.03], [10.182, 6.47, 22.018], [4.93, 7.818, 20.093], [1.434, 3.703, 23.785], [1.432, 0.893, 23.834], [8.432, 0.896, 23.833], [10.15, 0.143, 18.07], [8.429, 6.148, 23.831], [6.69, 3.749, 21.825], [4.934, 0.894, 23.826], [4.989, 2.583, 20.185], [4.933, 2.335, 22.301], [6.69, 8.998, 21.819], [1.44, 1.33, 18.472], [1.432, 7.585, 22.299], [1.431, 6.146, 23.832], [8.433, 7.587, 22.3], [10.04, 8.415, 15.238], [8.079, 8.327, 15.786], [1.446, 10.341, 19.868], [5.2, 8.588, 15.977], [9.946, 9.604, 13.721], [10.182, 10.247, 23.405], [3.166, 9.129, 19.633], [1.451, 5.124, 19.752], [6.121, 2.941, 14.961], [3.184, 6.471, 22.017], [6.685, 10.25, 23.404], [10.185, 8.999, 21.818], [8.552, 5.177, 20.164], [6.69, 4.02, 19.773], [6.702, 0.178, 17.998], [1.432, 2.338, 22.308], [8.434, 2.339, 22.306], [3.182, 10.246, 23.404], [8.438, 3.705, 23.783], [1.456, 7.859, 20.0], [3.405, 7.879, 17.938], [3.181, 4.999, 23.409], [6.686, 1.221, 22.014], [6.984, 5.487, 18.325], [4.934, 6.147, 23.835], [8.436, 8.953, 23.775], [5.015, 6.445, 18.261], [3.182, 8.998, 21.817], [6.25, 2.91, 18.078], [10.123, 3.682, 16.211], [8.404, 10.324, 19.869], [7.418, 8.746, 11.293], [9.927, 10.315, 12.07], [4.47, 1.37, 16.159], [3.134, 2.935, 14.654], [7.837, 6.956, 13.093], [6.9, 3.795, 16.409], [8.522, 6.478, 18.8], [6.694, 8.013, 18.106], [2.982, 7.58, 14.589], [9.836, 7.789, 18.197], [3.128, 10.461, 17.925], [8.083, 4.96, 15.778], [9.925, 5.262, 18.038], [1.359, 6.608, 18.009], [3.588, 4.916, 15.329], [6.756, 0.318, 15.374], [1.4, 5.282, 15.617], [6.843, 6.573, 14.853], [6.708, 9.358, 16.502], [1.18, 8.436, 16.408]]}, "structure_after_r2SCAN": {"cell_angstrom": [10.5, 10.5, 29.0], "elements": "O Si Si Si O O O Si O O O O O O O Si O O Si Si O O Si O O Si O O Si O Si O Si O Si O O O Si O O O O O Si Si O O O Si O O O O Si O O Si O O O O O Si O Si O Si Si Si O O O O O Hf O Hf O O Hf Hf Hf Hf Hf O O O Hf O O O O Hf O Hf O O O O O O O O O O O O O Hf O Hf Hf O Hf Hf O O O O Hf Hf O O O Hf O O Hf O Hf Hf Hf O O O Hf O O O O Hf O O Dy O O Ti O O O Ti Ti O O O O O O Dy Dy O O Dy Ti O", "tags": "1110101001101010110001001000111010000111111011110110101010000101001110101111211111112121212222212212122212221221222111112111222111222211221221211111111111111111111111", "positions_angstrom": [[8.013, 1.965, 16.34], [6.597, 9.825, 10.254], [3.868, 6.952, 12.972], [6.634, 8.382, 7.423], [8.627, 1.13, 12.016], [3.826, 2.789, 8.738], [7.094, 0.853, 10.078], [9.465, 2.589, 8.191], [0.504, 2.255, 7.727], [10.137, 8.994, 10.654], [4.825, 4.023, 10.806], [0.215, 10.23, 7.685], [5.06, 9.939, 10.686], [9.564, 5.928, 6.004], [2.806, 10.066, 11.731], [0.152, 10.073, 6.049], [1.558, 5.035, 12.708], [7.309, 3.428, 10.95], [8.408, 1.641, 5.754], [4.251, 2.934, 7.198], [5.741, 6.997, 7.425], [4.875, 0.488, 13.124], [5.97, 5.375, 7.346], [7.142, 5.053, 6.282], [8.712, 6.816, 10.423], [5.689, 0.572, 6.016], [8.088, 7.968, 6.88], [10.138, 7.206, 8.314], [0.425, 5.024, 13.898], [3.167, 6.651, 11.551], [6.283, 4.588, 10.387], [8.391, 1.663, 7.389], [3.49, 3.358, 10.214], [6.766, 9.087, 8.865], [2.854, 0.858, 6.062], [1.548, 0.157, 5.39], [4.211, 0.313, 5.346], [1.288, 0.771, 9.874], [10.093, 7.492, 9.941], [2.996, 2.174, 11.208], [4.801, 5.714, 13.45], [9.976, 3.767, 13.771], [2.329, 4.497, 10.214], [4.683, 4.481, 6.899], [2.588, 1.089, 15.089], [4.344, 9.83, 12.113], [6.383, 6.086, 11.005], [9.3, 2.3, 9.761], [3.076, 2.492, 6.137], [5.426, 0.924, 14.569], [0.77, 6.581, 10.58], [6.43, 4.784, 8.782], [0.762, 0.879, 12.334], [9.149, 4.119, 7.794], [7.531, 7.171, 11.461], [2.651, 0.53, 7.672], [4.612, 8.38, 12.786], [9.586, 7.378, 6.781], [9.504, 0.503, 5.356], [8.792, 3.213, 5.355], [6.974, 1.133, 5.165], [2.49, -0.457, 14.59], [6.045, 9.573, 6.51], [2.006, 0.901, 11.307], [5.433, 1.809, 7.053], [8.686, 4.574, 6.3], [1.248, 1.325, 15.996], [8.05, 1.981, 10.753], [1.912, 5.686, 11.229], [1.196, 0.878, 8.306], [10.207, 6.466, 14.046], [10.424, 8.464, 5.883], [8.12, 7.072, 19.723], [3.074, 4.648, 17.516], [10.049, 1.927, 17.86], [2.896, 8.446, 15.695], [9.929, 0.488, 21.569], [2.937, 3.391, 19.243], [4.711, 4.47, 19.454], [5.212, 4.849, 15.993], [4.58, 0.74, 18.029], [10.052, 3.322, 19.322], [9.923, 8.486, 19.159], [6.382, 8.585, 19.296], [6.429, 4.267, 22.957], [1.176, 1.887, 19.746], [4.68, 8.219, 23.322], [4.63, 9.693, 19.398], [4.68, 6.851, 21.851], [2.914, 1.885, 17.93], [2.924, 3.017, 21.371], [6.429, 5.735, 21.563], [9.932, 3.016, 21.374], [9.928, 4.266, 22.96], [2.927, 0.487, 21.566], [8.322, 0.686, 17.953], [4.676, 2.97, 23.322], [1.181, 8.216, 23.323], [8.063, 1.881, 19.586], [9.928, 5.735, 21.567], [4.668, 7.126, 19.687], [1.181, 2.969, 23.334], [1.178, 0.158, 23.384], [8.179, 0.162, 23.383], [9.874, -0.576, 17.535], [8.175, 5.414, 23.381], [6.436, 3.014, 21.374], [4.68, 0.16, 23.376], [4.748, 1.894, 19.756], [4.679, 1.601, 21.85], [6.436, 8.264, 21.368], [1.192, 0.659, 18.005], [1.178, 6.85, 21.849], [1.178, 5.412, 23.381], [8.179, 6.853, 21.849], [9.833, 8.047, 15.045], [7.871, 7.87, 15.559], [1.172, 9.645, 19.375], [5.004, 8.06, 15.49], [9.803, 9.424, 13.677], [9.929, 9.513, 22.954], [2.912, 8.446, 19.199], [1.204, 4.432, 19.325], [5.881, 2.483, 14.593], [2.93, 5.736, 21.567], [6.431, 9.516, 22.953], [9.931, 8.265, 21.367], [8.333, 4.452, 19.731], [6.436, 3.351, 19.349], [6.443, -0.386, 17.631], [1.178, 1.603, 21.858], [8.181, 1.605, 21.856], [2.928, 9.512, 22.953], [8.184, 2.97, 23.333], [1.21, 7.162, 19.55], [3.205, 7.236, 17.509], [2.928, 4.265, 22.958], [6.432, 0.487, 21.564], [6.743, 4.863, 17.918], [4.68, 5.412, 23.384], [8.182, 8.219, 23.324], [4.762, 5.814, 17.897], [2.928, 8.264, 21.366], [5.904, 2.353, 17.637], [9.848, 3.071, 15.767], [8.185, 9.615, 19.409], [7.286, 8.813, 11.339], [9.861, 10.246, 12.07], [4.231, 0.856, 15.775], [2.883, 2.425, 14.276], [7.77, 6.897, 13.0], [6.634, 3.306, 16.056], [8.34, 5.735, 18.366], [6.292, 7.449, 17.657], [2.832, 7.025, 14.245], [9.596, 7.082, 17.708], [2.916, 9.828, 17.493], [7.861, 4.452, 15.439], [9.72, 4.54, 17.607], [1.158, 5.91, 17.532], [3.38, 4.447, 14.804], [6.55, -0.138, 15.022], [1.204, 4.8, 15.375], [6.666, 6.121, 14.584], [6.449, 8.861, 16.105], [1.017, 7.914, 16.12]]}, "notes_on_the_results": {"known_limit": "Where our DFT code holds a lanthanide's 4f shell in the core, it uses pslibrary's PAW files with an added f projector. That projector was set by agreement with VASP, so a repeat in VASP isn't wholly independent. "}, "run_times": ["melt and quench of 2 cells with the learned potential PET-MAD, 64 runs (166 atoms): 2,446 to 5,198 s each on 4 vCPUs (AMD EPYC, Intel Xeon).", "r²SCAN relaxation in our DFT code, 127 runs (166 atoms): 114 to 1,018 s each on 16 vCPUs (AMD EPYC, Intel Xeon).", "HSE06 single point in our DFT code, 4 runs (166 atoms): 541 to 1,932 s each on 16 vCPUs (AMD EPYC, Intel Xeon)."]}